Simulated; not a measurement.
{"formula": "MnNpCl5", "space_group": "C2/c", "property": "band gap", "method": {"name": "HSE06, without phonons or spin–orbit coupling", "program": "dft", "known_error": "We have no test on such magnets, and in our tests on four magnetic dioxides of actinides HSE06 missed the measured gap by 0.3 eV on average."}, "notes": ["The least direct gap is taken within one spin.", "HSE06's band edges were sought on its k-mesh, at points where the ground state's bands lie at or near their edges, and where its own levels pointed to a narrower gap. So a place that symmetry doesn't fix is usually taken from those bands, and is only rough.", "Excitations within a partly filled d shell can absorb light far below this gap.", "Spin–orbit coupling, which is left out, splits a partly filled f shell, and may change this gap markedly.", "Coordinates of k are in the reciprocal axes of the conventional cell.", "The remaining notes are on the crystal's structure and ground state.", "A partly filled 5f shell has several states in r²SCAN, and a calculation can end in one that is up to 0.1 eV per atom above the lowest, with another gap and another ranking of the magnetic orders.", "The ground state's moments on neptunium are the spins alone, without the orbital moments that spin–orbit coupling brings. The real moments on neptunium, and their order, may be quite different, or they may vanish.", "r²SCAN puts the filled 5f levels of neptunium too high and the empty ones too low, so the real gap may be much wider than r²SCAN's, as it was by 1.5 to 2 eV in our tests of three dioxides.", "r²SCAN+U+rVV10 can choose the wrong magnetic order, or give one to a crystal that really has none."], "caution": "The crystal's structure or ground state is in some doubt; see the notes after the results.", "structure": {"cell": {"a": 10.729, "b": 8.942, "c": 10.349, "beta": 119.13}, "sites": [["Mn", "4e", 0, 0.17, 0.25], ["Np", "4c", 0.25, 0.25, 0], ["Cl", "4e", 0, 0.6853, 0.25], ["Cl", "8f", 0.118, 0.3289, 0.1598], ["Cl", "8f", 0.1604, 0.0421, 0.47]], "relaxed_in": "r²SCAN+U+rVV10 (U = 1.7 eV on Mn)", "starting_structure": "a calculated one from the Alexandria database"}, "values": {"band_gap_eV": 3.58, "gap_type": "indirect", "valence_top_at": "Γ", "conduction_bottom_at": "near k = (0.67, 0, −0.5)", "least_direct_gap_eV": 3.63, "least_direct_gap_at": "Γ", "band_gap_with_spin_orbit_eV": null, "sizes_of_the_largest_moments_within_atomic_spheres_μB": {"Mn": 4.36, "Np": 3.68}}, "ground_state": {"method": "r²SCAN+U+rVV10", "program": "dft", "energy_above_hull_meV_per_atom": 151, "band_gap_eV": 1.78, "band_gap_with_spin_orbit_eV": 1.66, "magnetic_order": "ferrimagnetic", "kind_of_order_is_decided_in_this_method": false}, "notes_on_the_results": {"notes": ["Both edges belong to the minority spin.", "HSE06 with spin–orbit coupling isn't set up here for magnets. The change that the coupling makes in r²SCAN+U+rVV10 would leave a gap of 3.46 eV, but what it does to this partly filled shell there needn't hold in HSE06.", "The remaining notes are on the crystal's structure and ground state.", "The magnetic order is undecided, since the lowest states are too close to rank with confidence."]}, "run_times": {"this_property": ["HSE06 single point with band energies, 2 runs (14 atoms, 18 k-points, bands at 4 k-points, spin-polarised): 7.5 to 10 min each on 16 vCPUs (Intel Xeon).", "PBEsol+U single point, 2 runs (14 atoms, 9 k-points, spin-polarised): 10 s to 2.2 min each on 4 vCPUs (Intel Xeon).", "PBEsol+U search for the lowest filling of the orbitals (14 atoms, 9 k-points, spin-polarised, light settings): 2.0 min on 4 vCPUs (Intel Xeon).", "Together these used 5.0 vCPU-hours."]}}